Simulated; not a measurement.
{"step": "tmeda* → CH3N(CH3)CH2CH2* + N(CH3)2*", "abbreviations": {"tmeda": "tetramethylethylenediamine, C6H16N2"}, "face": "Ni₂Al₃(10-11)", "about": "Part of a network of reactions for the thermal atomic layer deposition of Ni2Al3 on itself. The slab was cut from the crystal at rev-vdW-DF2's lattice (a = 4.023, c = 4.895 Å), and is 8.5 Å thick, with its lowest 56% of atoms held and Al outermost. In rev-vdW-DF2 it had the lowest surface energy of 27 endings of 9 low-index faces that aren't polar, each in its smallest cell, at chemical potentials midway between those of the film's equilibria with its two neighbouring solids. In rev-vdW-DF2's tests of this slab with Cl, CO and an adatom, a finer k-mesh than the energies' moved an energy of adsorption by up to 0.01 eV (0.9%), a wider cell (where the site was the same) by 0.01 eV (0.9%), and more held layers by 0.04 eV (2.9%), where the percentages are of those energies' mean size.", "method": "Plane-wave PAW DFT in our DFT code. rev-vdW-DF2 made the structures and vibrations, from starts that learned potentials proposed, and r²SCAN+rVV10, optB88-vdW and RPBE are single points on those structures. optB88-vdW is close kin to rev-vdW-DF2, so their agreement shows little, and RPBE has no dispersion, so it binds large fragments too weakly. A star marks what is adsorbed. Each fragment is alone in its cell on a clean face, where a film that grows is crowded and rough. Energies are electronic, with no zero-point energy unless they say so. The slab is Al60Ni30, with its lowest 50 atoms held, in a cell of 1.21 nm² by 25 Å, with a dipole correction. Its k-mesh is 2×2 shifted for structures and 3×3 for energies, which are extrapolated from a Gaussian smearing of 0.2 eV. Each energy had a search for lower electronic states. rev-vdW-DF2's also tested for a magnet, and the other methods have spin only where it found one. Wavenumbers are with the slab held still, so by the reduced mass the stretch of a bond to one of its atoms is too low, by up to about half where that atom is much the lighter. Reactants and products are each at their lowest found, and apart, from runs that aren't among those timed here. Free molecules and solids were relaxed in rev-vdW-DF2 too, in cells and meshes of their own, and each method has one cutoff for them and the slab. Atoms count as bonded within 1.22 times the sum of their covalent radii plus 0.1 Å, and hollows of different stacking aren't told apart.", "search": "The learned potential PET-MAD began 18 scans and 40 guesses with the bonds half made, and refined the lowest, which it also tried at 24 other places. Another learned potential climbed from 32 copies of the lowest tops. DFT tried 3 of the lowest paths, and a lower one may exist. Moves between sites and conformers are taken to be faster than the step. One calculator jumped between all these structures, which is the likely cause of any warning on its trajectory's energy.", "known_errors": ["Against 15 barriers of small molecules on Ru, Rh, Ir and NiAl, derived from measurements (three are those of functionals that match molecular beams, one of them RPBE), the mean absolute error was 0.41 eV (46% of the mean size) in rev-vdW-DF2, 0.50 (55%) in r²SCAN+rVV10, 0.35 (39%) in optB88-vdW and 0.16 (18%) in RPBE. On average rev-vdW-DF2 put the 7 from the gas 0.56 eV (77%) too low, the 5 splittings on the surface 0.29 eV (31%) too low and the 3 recombinations 0.28 eV (22%) too high. In rev-vdW-DF2, 29 differences between them of over 0.2 eV (0.87 on average) were 58% off, and 86% had the right sign. So rev-vdW-DF2 missed our pass mark (0.2 eV and 25%, with differences under 50% off and 85% right in sign). RPBE met it. Trends between faces are barely tested. No measured case had a halogen, a precursor or a large ligand, or was on Mo or a silicide.", "A random 162 steps were searched again on PET-MAD alone, about three times as hard and from another seed. In rev-vdW-DF2 its top was over 0.1 eV lower (about 14% of a typical barrier) in 24, and that much higher in 11. Only 10 of the lower ones were converged saddles that lead to the products, and those were at most 0.5 eV lower.", "As a test of the program alone, VASP made r²SCAN+rVV10 single points on the same structures for 1099 steps of smaller fragments without spin. Its barriers differed from our DFT code's by a mean 0.004 eV (0.6% of their mean size), and by at most 0.03."], "outcome": "The top is a saddle that was converged on DFT's forces, with a negative curvature along its mode. DFT relaxations from its two sides gave the structures before and after it. Those could stop at 0.05 eV/Å, so either may be a shelf and no true minimum.", "top_above_the_reactants_eV": {"rev-vdW-DF2": 1.12, "r²SCAN+rVV10": 1.07, "optB88-vdW": 1.04, "RPBE": 1.1, "range": "0.08 eV, 7% of their mean size (0.08 eV without RPBE)"}, "top_above_the_free_molecule_eV": {"rev-vdW-DF2": -0.53, "r²SCAN+rVV10": -0.69, "optB88-vdW": -0.68, "RPBE": 0.92, "range": "1.61 eV, 228% of their mean size (0.16 eV without RPBE)", "signs": "differ, but only by RPBE's"}, "reaction_energy_eV": {"rev-vdW-DF2": -1.93, "r²SCAN+rVV10": -2.07, "optB88-vdW": -2.02, "RPBE": -2.12, "range": "0.19 eV, 9% of their mean size (0.14 eV without RPBE)", "signs": "agree"}, "rates": {"about": "By transition-state theory, at kT/h over the highest in free energy of the top and the two sides, with no tunnelling, diffusion or count of equivalent paths. Where two fragments meet, a constant is per site, and is to be multiplied by both coverages. The adsorbate's atoms vibrate harmonically on a rigid slab, with imaginary modes and those under 50 cm⁻¹ raised to that, which understates the entropy of what is loosely bound.", "°C": [200, 300, 400], "forward": {"rev-vdW-DF2_zero_point_change_to_the_top_eV": -0.21, "rev-vdW-DF2_prefactor_over_the_top_at_300_°C_per_s": "3.6e+13", "log10_rate_constant_per_s": {"rev-vdW-DF2": [3.8, 5.6, 6.9], "r²SCAN+rVV10": [4.3, 6.0, 7.3], "optB88-vdW": [4.6, 6.3, 7.5], "RPBE": [4.0, 5.7, 7.0], "range": [0.8, 0.7, 0.6], "range_without_RPBE": [0.8, 0.7, 0.6]}}, "backward": {"rev-vdW-DF2_zero_point_change_to_the_top_eV": -0.11, "rev-vdW-DF2_prefactor_over_the_top_at_300_°C_per_s": "1.5e+13", "log10_rate_constant_per_s": {"rev-vdW-DF2": [-18.3, -12.7, -8.8], "r²SCAN+rVV10": [-19.2, -13.5, -9.5], "optB88-vdW": [-18.3, -12.7, -8.8], "RPBE": [-20.1, -14.2, -10.1], "range": [1.8, 1.5, 1.3], "range_without_RPBE": [0.9, 0.8, 0.7]}}, "from_the_gas": {"about": "Of an ideal gas that is trapped at every collision, and then either leaves or takes this step, on 15 sites a nm².", "collisions_per_site_and_s_at_10_Pa": [7500.0, 6800.0, 6300.0], "log10_chance_per_collision": {"rev-vdW-DF2": [0.0, -0.3, -0.7], "r²SCAN+rVV10": [0.0, 0.0, -0.1], "optB88-vdW": [0.0, 0.0, -0.1], "RPBE": [-14.4, -12.8, -11.5], "range": [14.4, 12.8, 11.4], "range_without_RPBE": [0.0, 0.3, 0.6]}}}, "in_rev-vdW-DF2": {"apart": {"tmeda*": "N to 1 Al (×2)", "CH3N(CH3)CH2CH2*": "C to 1 Al; N to 1 Al", "N(CH3)2*": "N to 2 Al"}, "along_the_path": {"before": {"eV_against_the_top_on_the_structures_mesh": -1.13, "parting_C13–N16_Å": 1.5, "bonded": "N to 1 Al (×2)"}, "top": {"eV_against_the_top_on_the_structures_mesh": 0.0, "parting_C13–N16_Å": 2.28, "bonded": "N to 1 Al (×2)"}, "after": {"eV_against_the_top_on_the_structures_mesh": -2.56, "parting_C13–N16_Å": 4.33, "bonded": "N to 1 Al; C to 1 Al; N to 2 Al"}}, "at_the_top": {"bonds_to_the_slab_Å": {"N5–Al(s)": [2.16], "N16–Al(s)": [1.94]}, "own_bonds_Å": {"C1–N5": 1.48, "N5–C6": 1.48, "N5–C10": 1.52, "C10–H12": 1.16, "C10–C13": 1.45, "N16–C17": 1.46, "N16–C21": 1.46}, "bader_charge_e": -0.91, "bader_charges_e": {"C1": 0.28, "N5": -1.09, "C6": 0.27, "C10": 0.23, "C13": -0.03, "N16": -1.2, "C17": 0.32, "C21": 0.31}, "work_function_eV": {"clean": 3.87, "with_it": 2.96}, "moment_of_the_cell_μB": 0.47, "largest_move_of_a_slab_atom_Å": 0.42, "wavenumbers_cm-1": "250i 67 74 85 98 166 187 204 211 215 227 236 260 269 277 293 329 349 420 465 472 492 553 738 764 835 911 913 992 1022 1045 1060 1067 1103 1111 1130 1142 1166 1195 1201 1239 1329 1344 1371 1372 1393 1400 1403 1416 1420 1426 1428 1429 1440 1443 1444 2255 2828 2857 2893 2897 2897 2912 2932 2956 2963 2974 2981 2991 3018 3027 3129", "structure_Å": "C1 0.00 0.00 2.94; H2 -0.42 -0.95 2.58; H3 -0.06 0.03 4.04; H4 1.05 0.07 2.62; N5 -0.79 1.11 2.35; C6 -2.21 0.93 2.73; H7 -2.80 1.77 2.35; H8 -2.59 -0.01 2.30; H9 -2.30 0.88 3.83; C10 -0.36 2.46 2.93; H11 -0.93 2.62 3.87; H12 -0.80 3.20 2.16; C13 1.05 2.69 3.14; H14 1.38 3.09 4.09; H15 1.81 2.17 2.54; N16 1.50 4.73 2.22; C17 0.56 5.58 2.94; H18 0.89 6.64 2.94; H19 -0.44 5.53 2.49; H20 0.48 5.26 4.00; C21 2.83 4.87 2.79; H22 2.82 4.73 3.88; H23 3.52 4.11 2.36; H24 3.25 5.87 2.58; Al(s) -0.63 1.19 0.20; Al(s) 1.36 4.57 0.29"}}, "notes": ["No barrier was sought between the gas and its adsorbed state."], "run_times": ["a search for a fragment's poses with the learned potential PET-MAD (114 atoms): 860 s on 16 vCPUs (AMD EPYC).", "a search for a step's saddles with the learned potential PET-MAD (114 atoms): 1,173 s on 16 vCPUs (Intel Xeon).", "rev-vdW-DF2 search for a saddle and its ends in our DFT code, with the learned potential PET-MAD choosing the steps (114 atoms): 805 s on 16 vCPUs (AMD EPYC).", "rev-vdW-DF2 relaxation of a slab in our DFT code (90 atoms): 31 s on 16 vCPUs (AMD EPYC).", "rev-vdW-DF2 single point on a slab in our DFT code, with a search for lower electronic states, 3 runs (90 to 114 atoms): 43 to 1,445 s each on 16 vCPUs (Intel Xeon).", "r²SCAN+rVV10 single point on a slab in our DFT code, with a search for lower electronic states (90 atoms): 135 s on 16 vCPUs (AMD EPYC).", "optB88-vdW single point on a slab in our DFT code, with a search for lower electronic states (90 atoms): 32 s on 16 vCPUs (AMD EPYC).", "RPBE single point on a slab in our DFT code, with a search for lower electronic states (90 atoms): 42 s on 16 vCPUs (AMD EPYC).", "searches for saddles and their ends with a learned potential, and not DFT (114 atoms): 41 s on one shared H100.", "r²SCAN+rVV10 single point on a slab in our DFT code, with a search for lower electronic states (114 atoms): 644 s on 32 vCPUs (AMD EPYC).", "optB88-vdW single point on a slab in our DFT code, with a search for lower electronic states (114 atoms): 159 s on 32 vCPUs (AMD EPYC).", "RPBE single point on a slab in our DFT code, with a search for lower electronic states (114 atoms): 161 s on 32 vCPUs (AMD EPYC).", "rev-vdW-DF2 force constants of an adsorbate by finite differences in our DFT code, 4 runs (114 atoms): 461 to 1,863 s each on 16 vCPUs (AMD EPYC, Intel Xeon)."]}